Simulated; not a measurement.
{"formula": "Li2MnF6", "space_group": "P-3m1", "property": "magnetic ordering temperature, exchange couplings and magnons", "method": {"name": "r²SCAN+U (U = 1.7 eV on Mn) fit to collinear orders' energies, with a classical Monte Carlo", "program": "The DFT code and UppASD 6.0.2", "known_error": "On oxides and fluorides with a U it was mostly too low, and came within a quarter of the measured ordering temperature for 7 of 9 in our first test but only 1 of 11 in a second, where it gave 0.1 to 2 times the measured one, and it was far too high for a ferromagnetic iodide."}, "notes": ["These values belong to the calculated collinear order, which may well not be the real one, and another order would have others.", "The couplings are from the energies of collinear orders, with the relaxed crystal held. 14 runs were made, in cells of up to 54 atoms. The k-meshes have 16 to 36 points.", "The model leaves out anisotropy, which can hold a collinear order against a small gain.", "The Curie–Weiss temperature is much rougher than an ordering temperature, and can have the wrong sign where couplings compete.", "A coupling's neighbours are the number of such pairs that an atom of its first site has, on average.", "With the same couplings, quantum spins S would have mean-field and Curie–Weiss temperatures (S + 1)/S times as large as these classical ones.", "With a U the couplings and magnons may still be too strong. Classical spins order too low, which can hide that in the temperature.", "An element's sites are numbered as they come in the structure.", "The remaining notes are on the crystal's structure and ground state.", "In our tests on five chlorides and bromides, the gap in r²SCAN with a U was up to 1.5 eV too narrow. We have tested no fluoride, whose gap may be several eV too narrow.", "r²SCAN+U can choose the wrong magnetic order, or give one to a crystal that really has none."], "caution": "Some of these results are doubtful; see the notes after them.", "values": {"curie_temperature_K": null, "mean_field_temperature_K": null, "curie_weiss_temperature_K": 2.1, "model_keeps_the_order": false, "magnon_bandwidth_meV": null, "mean_spins_with_what_they_induce_μB": {"Mn1": 3.0, "Mn2": 3.0}, "chief_couplings": [{"pair": "Mn1–Mn1", "distance_Å": 4.38, "neighbours": 2, "J_meV": -0.02}, {"pair": "Mn1–Mn1", "distance_Å": 8.46, "neighbours": 6, "J_meV": 0.0}, {"pair": "Mn2–Mn2", "distance_Å": 4.38, "neighbours": 2, "J_meV": -0.22}, {"pair": "Mn2–Mn2", "distance_Å": 4.89, "neighbours": 3, "J_meV": -0.02}, {"pair": "Mn2–Mn2", "distance_Å": 6.51, "neighbours": 3, "J_meV": -0.01}, {"pair": "Mn1–Mn2", "distance_Å": 5.34, "neighbours": 6, "J_meV": 0.07}, {"pair": "Mn1–Mn2", "distance_Å": 5.37, "neighbours": 6, "J_meV": 0.16}]}, "measured": ["Measured on Li2MnF6 (phase not stated): Curie-Weiss temperature 0 K."], "structure": {"cell": {"a": 8.462, "c": 4.376}, "sites": [["Li", "6g", 0.3429, 0, 0], ["Mn", "1a", 0, 0, 0], ["Mn", "2d", "1/3", "2/3", 0.492], ["F", "6i", 0.105, 0.895, 0.2182], ["F", "6i", 0.232, 0.768, 0.7281], ["F", "6i", 0.4354, 0.5646, 0.2517]], "relaxed_in": "r²SCAN+U (U = 1.7 eV on Mn)", "starting_structure": "a calculated one from the Materials Project"}, "ground_state": {"method": "r²SCAN+U", "program": "dft", "energy_above_hull_meV_per_atom": 32, "magnetic_order": "ferromagnetic", "kind_of_order_is_decided_in_this_method": false}, "notes_on_the_results": {"notes": ["They are fitted to E = −Σ J e·e over pairs of unit vectors, so a positive J favours parallel spins. There are 7 couplings, out to 8.5 Å, which take in those of longer bonds. The fit has no separate term for 3 bonds within that reach. The fit misses the energies by 0.00 meV per spin, where those energies span 0.97 meV per spin. One of the orders lies 0.06 meV per spin below the calculated order.", "All of one atom's couplings add up to: Mn1 +1.31, Mn2 +0.16 meV.", "Cooled in UppASD, the model ends in a spiral with a period of about 13 Å, 0.08 meV per spin below this order. That gain is 22.8% of the cooled state's energy. In that state the Mn2–Mn2 pairs at 4.38 Å that are parallel in this order have a mean cosine of −0.50, and the Mn1–Mn2 pairs at 5.34 Å that are parallel in this order have a mean cosine of −0.17.", "In a classical Monte Carlo (UppASD) the cooled state orders at 1.4 K, against 2.8 K in mean field. Since that state isn't the collinear order that was calculated, neither of its temperatures is given as a value.", "The remaining notes are on the crystal's structure and ground state.", "The crystal lies 32 meV per atom above another structure of this formula, one from the Materials Project in space group P4_2/mnm.", "The magnetic order is undecided, since the lowest states are too close to rank with confidence.", "The gap depends on the order: in r²SCAN+U and on the same k-points, another state, with opposed spins and no net moment, has a gap that is 0.21 eV wider."]}, "run_times": {"this_property": ["r²SCAN+U single point, 11 runs (54 atoms, spin-polarised): from 11 s to 24 s (both of those: 18 k-points) on 16 vCPUs (AMD EPYC), summing to 2.5 min.", "r²SCAN+U single point, 3 runs (27 atoms, 36 k-points, spin-polarised): 16 to 23 s each on 4 vCPUs (AMD EPYC), summing to 55 s.", "UppASD, classical Heisenberg Monte Carlo temperature scan with the model's ground state (3 spins and 24 couplings per cell, supercells of some thousands of spins): 26 s on 16 vCPUs (AMD EPYC).", "Together these used 51 vCPU-minutes."]}}